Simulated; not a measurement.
{"formula": "CaW2O6", "space_group": "P1", "property": "altermagnetism and spin splitting", "method": {"name": "r²SCAN+U (U = 3 eV on W)", "program": "dft", "known_error": "Its classing of a given order agreed with a second analysis for all 137 antiferromagnets in our tests, so it is as sure as the calculated order and structure."}, "notes": ["The values leave out spin–orbit coupling.", "The remaining notes are on the crystal's structure and ground state.", "The gap in r²SCAN+U may be too narrow, but a U on Mo or W can also open a gap in a crystal that is really a metal.", "The magnetic orders were compared without spin–orbit coupling, which is strong on W, and can change which is lowest.", "r²SCAN+U can choose the wrong magnetic order, or give one to a crystal that really has none."], "structure": {"cell": {"a": 5.414, "b": 5.491, "c": 7.646, "alpha": 89.91, "beta": 90.08, "gamma": 89.99}, "sites": [["Ca", "1a", 0, 0, 0], ["Ca", "1a", 0.4984, 0.4232, 0.4998], ["W", "1a", 0.4887, 0.9564, 0.7489], ["W", "1a", 0.4904, 0.9612, 0.2492], ["W", "1a", 0.9884, 0.4695, 0.2487], ["W", "1a", 0.9897, 0.4641, 0.7498], ["O", "1a", 0.0604, 0.4743, 0.4964], ["O", "1a", 0.2023, 0.7524, 0.2111], ["O", "1a", 0.2061, 0.7513, 0.7887], ["O", "1a", 0.2746, 0.235, 0.2205], ["O", "1a", 0.2762, 0.2298, 0.7813], ["O", "1a", 0.4307, 0.9766, 0.5033], ["O", "1a", 0.5643, 0.948, 0.997], ["O", "1a", 0.6924, 0.6824, 0.7098], ["O", "1a", 0.6962, 0.6838, 0.2901], ["O", "1a", 0.7664, 0.1808, 0.723], ["O", "1a", 0.7669, 0.1872, 0.2792], ["O", "1a", 0.9345, 0.4529, 0.0035]], "relaxed_in": "r²SCAN+U (U = 3 eV on W)", "starting_structure": "a calculated one from the Materials Project"}, "values": {"is_altermagnet": false, "largest_spin_moment_within_a_sphere_μB": 0.72}, "ground_state": {"method": "r²SCAN+U", "program": "dft", "energy_above_hull_meV_per_atom": 101, "magnetic_order": "antiferromagnetic"}, "notes_on_the_results": {"notes": ["In the calculated order, spins are parallel out to 3.81 Å, and opposed in all of the W3–W4 pairs at 3.83 Å and in all of the W3–W3 pairs at 5.41 Å. That leaves out the W atoms with smaller moments. An element's sites are numbered as they come in the structure. The real crystal's pattern can be another.", "It isn't an altermagnet, since a translation takes one spin's atoms to the other's, which makes the two spins' bands the same at every k-point. None of the orders that were searched is one.", "The remaining notes are on the crystal's structure and ground state.", "The crystal's structure is within 0.1 Å of space group Pmn2_1."]}}